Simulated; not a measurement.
{"formula": "AgAlSeS", "space_group": "I2_12_12_1", "property": "piezoelectric response", "method": {"name": "r²SCAN, from the Berry phases and stresses of strained cells, the Born charges and the vibrations at Γ, at 0 K", "program": "dft", "known_error": "In our tests of r²SCAN on three crystals like wurtzite, d₃₃ was 2 to 20% from the measured one, and a soft crystal's coefficients, or those whose electrons' and atoms' parts largely cancel, can be much further off."}, "notes": ["The coefficients are the independent ones of one domain, in Voigt's notation, with x along a and y in the plane of a and b. e is for a held strain, and d for a free crystal.", "The remaining notes are on the crystal's structure and ground state.", "r²SCAN puts Cu's and Ag's filled d levels too high, so such a compound's gap is typically 0.6 to 1.1 eV too narrow, and can close."], "caution": "Some of these results are doubtful; see the notes after them.", "values": {"largest_longitudinal_e_C_per_m2": 0.32, "largest_longitudinal_d_pC_per_N": null, "largest_shear_d_pC_per_N": null, "size_of_hydrostatic_d_pC_per_N": 0.0, "largest_longitudinal_g_mV_m_per_N": null, "largest_thickness_coupling_k2_percent": 1.4, "largest_shear_thickness_coupling_k2_percent": null, "largest_clamped_film_e31f_C_per_m2": 0.45, "largest_harvesting_figure_GPa": null, "e_C_per_m2": {"e14": -0.28, "e25": -0.41, "e36": -0.13}, "d_pC_per_N": null, "elastic_constants_GPa": {"C11": 78.0, "C12": 54.9, "C13": 53.5, "C22": 88.9, "C23": 57.8, "C33": 75.2, "C44": 24.8, "C55": 12.9, "C66": 28.8}}, "structure": {"cell": {"a": 5.763, "b": 5.96, "c": 10.63}, "sites": [["Ag", "4c", 0, 0.25, 0.1068], ["Al", "4c", 0, 0.25, 0.6213], ["Se", "4a", 0.2801, 0, 0.25], ["S", "4b", 0.25, 0.5515, 0]], "relaxed_in": "r²SCAN", "starting_structure": "a calculated one from the Open Quantum Materials Database"}, "ground_state": {"method": "r²SCAN", "program": "dft", "energy_above_hull_meV_per_atom": 4, "magnetic_order": "none"}, "notes_on_the_results": {"notes": ["Strain coefficients, for a free crystal, as calculated but too unsure to count: d₁₄ = −11.4, d₂₅ = −32.0 and d₃₆ = −4.5 pC/N.", "The longitudinal e is largest in size along (x, y, z) = (0.58, 0.58, 0.58), at −0.32 C/m². Of that, +0.62 comes from the electrons with the atoms held, and −0.94 from the atoms' shifts.", "A plate's most nearly longitudinal thickness vibration has a coupling k² of up to 1.4%, with the plate's normal along (x, y, z) = (0.59, 0.54, 0.60). Along it, the static permittivity with the cell held is 8.1, and the stiffness against stretching is 92 GPa. A shear thickness vibration's k² is too unsure to count as a result, since a small error in the forces would change it by more than a quarter.", "In a film that its substrate holds in the plane, the transverse coefficient e₃₁,f, which is the charge on its faces for a stretch in the plane, is up to 0.45 C/m² in size, with the film's normal along (x, y, z) = (0.48, 0.67, 0.57). With that normal, e₃₁,f is +0.45 C/m² for a stretch along (x, y, z) = (−0.68, −0.13, 0.73), against +0.16 for one across that. Of the +0.45, −0.67 comes from the electrons with the atoms held, and +1.12 from the atoms' shifts. Its square over the permittivity is too unsure to count as a result, since a small error in the forces would change that by more than a quarter.", "The strain coefficients d are too unsure to count one by one, since together they would change by more than a quarter with C₁₁, C₂₂, … C₆₆ each 1 GPa stiffer and the vibrations stiffer by their likely error. Most of that change comes from the vibrations, the lowest of which is at 20 cm⁻¹. So stiffened, the largest longitudinal d would be 6.2 pC/N, a plate's largest voltage coefficient g would be 82.6 mV m/N and the largest shear coefficient would be 17.9 pC/N. The crystal isn't polar, so an equal pressure on all sides gives no polarisation.", "Those oversensitive figures came out as follows: the shear k² 8.2%, e₃₁,f²/ε 2.8 GPa, the largest longitudinal d 9.2 pC/N, a plate's largest g 118.5 mV m/N and the largest shear coefficient 32.0 pC/N."]}, "run_times": {"this_property": ["r²SCAN DFPT Γ-point phonons, permittivity and Born charges with their ground state (8 atoms, 75 k-points, further k-points of its own for the field's response): 35 s on 16 vCPUs (AMD EPYC).", "r²SCAN single point with Berry-phase polarisation, 7 runs (8 atoms, 5×5×5 k-mesh): 28 to 38 s each on 4 vCPUs (AMD EPYC), summing to 3.9 min.", "Together these used 25 vCPU-minutes."]}}